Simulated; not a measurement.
{"property": "hyperfine couplings of a paramagnetic defect, as ESR and ENDOR would see them", "host": "4H-SiC", "formula": "SiC", "defect": "Be on a site of Si next to Mg on a site of Si", "symbol": "Be_Si–Mg_Si", "charge": -1, "spin_S": "1/2", "lies_on": "the hexagonal site of Si and the hexagonal site of Si", "method": "Every coupling is calculated by DFT, and not measured, in the plane-wave PAW program VASP 6.6.1 (a patched build), with the tensors as in Szász, Hornos, Marsman and Gali (Phys. Rev. B 88, 075202). Each is under its method's name: the screened hybrid HSE06; DD-PBE0, an unscreened hybrid with a share of 1/ε∞ = 0.151 of exact exchange (with ε∞ from r²SCAN in our DFT code); the meta-GGA r²SCAN; or the GGA PBEsol. With less exact exchange a trapped carrier tends to spread further. The cell has 160 sites, on r²SCAN's lattice from our DFT code, with the Γ point alone, a cutoff of 405 eV and the PAW files Be_sv, C, Mg_pv and Si_GW. The starting structure and the spin came from an earlier search over sites, shapes and spins, in r²SCAN and HSE06 in our DFT code. HSE06 relaxed it at that spin, aiming at forces under 0.05 eV/Å. Each method was then made self-consistent at that one structure and spin, from HSE06's orbitals. To show the one k-point's error, which is probably smaller in the hybrids, PBEsol was also run on a 2×2×2 Monkhorst–Pack mesh. The contact term includes VASP's perturbative term for the core's polarisation at C, which VASP finds with a GGA's potential in every method. It leaves out the frozen core's polarisation at Mg and Si. The calculation is scalar-relativistic, with no spin–orbit coupling, and so has no g shift and no orbital term. It has no vibrations either. Nuclear spins, moments and abundances are from EasySpin's table, after Stone (IAEA INDC(NDS)-0658 and 0650).", "lab_check": "For nuclei other than transition-metal guests' own, the method passed its check against 73 measured couplings of 45 centres: HSE06's median error in a coupling's size was 7%, with 65 within 30%. DD-PBE0's was 7%, r²SCAN's 10% and PBEsol's 19%. HSE06's median error in 16 measured quadrupole couplings' sizes was 8%, and 58 of 71 centres had the point group of their source's model. Signs weren't checked, and many of the measured values were read from abstracts or from others' tables. Another 8 measured centres have no finished calculation.", "known_error": "In tests in HSE06 on a few centres, the largest coupling of the atom with the most spin changed by up to 7% in a cell twice as large (5 centres, in SiC, AlN, Si₃N₄ and HfO₂), by up to 3% with a higher cutoff and finer grids (9 centres), and by under 1% when relaxed further (10). In the first two of those tests, weaker couplings changed by up to 11% and 6%. All of those were at the Γ point. For five more centres in smaller cells of InGaZnO₄, In₂O₃ and ZnO, three of them at a mean-value point, the higher cutoff and finer grids changed none by over 4%. In narrower gaps the spin reaches further, and the errors are larger: for Se⁺ in Si, in PBEsol, 512 sites on a mesh changed the nearest Si's coupling by about 20%, and a weaker one by over a factor of two. Each PAW file was tested on a few small radicals or free ions, against all-electron X2C in PySCF in the same functional, with the coupling's operator by our own code. Each isotope below has VASP's error in a for the worst test with s-like spin, and for the worst with pure p or d spin, whose a comes from polarisation alone, where there was such a test. Those errors are percentages of the all-electron HSE06 value, and a positive one lies on the side away from zero. With p or d spin, much of r²SCAN's and PBEsol's difference from HSE06 in a is this error in the core's treatment, so b and the atoms' spins compare the functionals more fairly. The field gradients weren't tested in that way. Quadrupole couplings of B, Zn, Ga, Ge and In may be somewhat off. Searching 61 defects again, with three times the random moves, found a lower state at 7 of their 183 stable charges (4%).", "definitions": "Couplings are for H = S·A·I, with the state's whole spin S, and include the sign of the isotope's magnetic moment. The isotropic part a is the contact term. The axial part b is half of the dipolar principal value of largest size, so an axial tensor has a + 2b along its axis and a − b across it. At g = 2, 28.0 MHz splits a line by 1 mT. Vzz is the electric field gradient's principal value of largest size, and η is |Vxx − Vyy|/|Vzz|. In the methods other than HSE06, b and Vzz are from the principal values whose axes lie nearest to HSE06's. An atom's spin is the net spin, in electrons, of all the space that is nearer to it than to any other atom, so a vacancy's is shared among its neighbours. The parts by angular momentum are those within its PAW sphere, which misses much of a diffuse orbital and can take in some of a neighbour's. Places are in Å from the defect's middle. They and the axes are in the Cartesian frame of the primitive cell below. A small v is a vacancy.", "notes": ["Another state, with S = 3/2, was relaxed too, and in HSE06 lies 0.14 eV above this one.", "In HSE06 the opposed spins add to -0.34, with up to -0.25 on one atom. If that is a further unpaired electron, and not just polarisation, one determinant isn't a pure spin state, and these couplings lack the projection on to one, which can change them by a third or more.", "The quadrupole coupling of Be may be somewhat too large, through its PAW file.", "In r²SCAN the a of Be is a little rough. "], "structure_in_HSE06": {"in_words": "One Mg lies on a 4-fold site of Si, with 4 C at 2.06 to 2.19 Å. One Be lies on a 4-fold site of Si, with 4 C at 1.78 to 2.14 Å. Those two atoms are 2.84 Å apart.", "atoms_as_element_x_y_z_spin": ["Mg 0.64 1.27 -0.05 0.08", "Be -0.64 -1.27 0.05 -0.02", "C -1.13 0.22 -0.80 0.27", "C 0.74 -2.19 -0.69 -0.01", "C -0.81 -1.29 1.86 -0.01", "C 0.72 1.36 2.01 0.03", "C 0.71 3.26 -0.77 0.14", "C -2.43 -2.13 -0.75 -0.25", "C 2.47 0.37 -0.79 0.52"]}, "spin_on_all_atoms_by_element": {"HSE06": {"Be": -0.02, "C": 0.93, "Mg": 0.08, "Si": 0.02}, "DD-PBE0": {"Be": -0.01, "C": 0.92, "Mg": 0.07, "Si": 0.03}, "r²SCAN": {"Be": -0.02, "C": 0.93, "Mg": 0.07, "Si": 0.01}, "PBEsol": {"Be": 0.0, "C": 0.89, "Mg": 0.04, "Si": 0.06}, "PBEsol on the mesh": {"Be": 0.0, "C": 0.88, "Mg": 0.05, "Si": 0.07}}, "isotopes": {"²⁵Mg": {"I": "5/2", "γ/2π_MHz/T": -2.608, "Q_barn": 0.199, "natural_abundance_percent": 10.0, "tests_on_radicals": {"with s-like spin": {"all_electron_a_in_HSE06_MHz": -177, "VASP's_error_percent": {"HSE06": 0, "r²SCAN": -6, "PBEsol": 0}}, "VASP's_error_in_b_in_HSE06_percent": 1}}, "⁹Be": {"I": "3/2", "γ/2π_MHz/T": -5.983, "Q_barn": 0.0529, "natural_abundance_percent": 100.0, "tests_on_radicals": {"with s-like spin": {"all_electron_a_in_HSE06_MHz": -180, "VASP's_error_percent": {"HSE06": 0, "r²SCAN": -8, "PBEsol": 1}}, "VASP's_error_in_b_in_HSE06_percent": -4}}, "¹³C": {"I": "1/2", "γ/2π_MHz/T": 10.708, "natural_abundance_percent": 1.07, "tests_on_radicals": {"with s-like spin": {"all_electron_a_in_HSE06_MHz": 288, "VASP's_error_percent": {"HSE06": 1, "r²SCAN": 9, "PBEsol": 5}}, "with pure p spin": {"all_electron_a_in_HSE06_MHz": 83.2, "VASP's_error_percent": {"HSE06": 5, "r²SCAN": 40, "PBEsol": 19}}, "VASP's_error_in_b_in_HSE06_percent": 3}}, "²⁹Si": {"I": "1/2", "γ/2π_MHz/T": -8.465, "natural_abundance_percent": 4.6832, "tests_on_radicals": {"with s-like spin": {"all_electron_a_in_HSE06_MHz": -416, "VASP's_error_percent": {"HSE06": 1, "r²SCAN": -5, "PBEsol": 2}}, "with pure p spin": {"all_electron_a_in_HSE06_MHz": -145, "VASP's_error_percent": {"HSE06": 3, "r²SCAN": -15, "PBEsol": 8}}, "VASP's_error_in_b_in_HSE06_percent": -1}}}, "about_the_shells": "No symmetry was imposed on the runs. The approximate point group has those of the crystal's operations that keep the nearby atoms within 0.07 Å (0.2 Å in a flexible network, if its bonds match), and the main spins and their couplings within 15%, in HSE06 or on a mesh if one was run. Spins and tensors are averaged over it, since the supercell and its k-point often have less symmetry than the defect. Where they split like nuclei by more than that, the group found is too low. A shell is the nuclei of one element that lie about as far from the defect's middle and whose principal values match within about 5% of the largest, by symmetry or by chance. Its values are their mean, and its place, neighbours and axis are those of one of them. Only the defect's own atoms, those with the most spin and the most strongly coupled are given, and none that lies nearly as close to the defect's image in the next cell. The values are for one frozen structure, whose spin can be gathered on fewer atoms than ESR finds. A real centre that hops or tunnels between like distortions shows their average, and one on another of the host's sites may differ.", "approximate_point_group": "C1", "shells": [{"nucleus": "²⁵Mg", "count": 1, "role": "the defect's own", "place_Å": "0.64 1.27 -0.05", "from_the_nearest_atom_with_the_most_spin_Å": 2.17, "neighbours": "4 C at 2.06 to 2.19 Å", "spin_on_each_atom": {"HSE06": 0.079, "DD-PBE0": 0.067, "r²SCAN": 0.069, "PBEsol": 0.044, "PBEsol on the mesh": 0.049}, "spin_in_its_sphere_in_HSE06": {"s": -0.003, "p": 0.025, "d": 0.009}, "isotropic_a_MHz": {"HSE06": 7.42, "DD-PBE0": 6.65, "r²SCAN": 4.47, "PBEsol": 3.36, "PBEsol on the mesh": 2.92}, "axial_b_MHz": {"HSE06": 2.64, "DD-PBE0": 2.21, "r²SCAN": 2.26, "PBEsol": 1.46, "PBEsol on the mesh": 1.13}, "principal_values_in_HSE06_MHz": [12.7, 7.17, 2.39], "quadrupole_coupling_eQVzz/h_MHz": {"HSE06": -15.0, "DD-PBE0": -14.2, "r²SCAN": -13.8, "PBEsol": -12.2, "PBEsol on the mesh": -11.8}, "η_in_HSE06": 0.54}, {"nucleus": "⁹Be", "count": 1, "role": "the defect's own", "place_Å": "-0.64 -1.27 0.05", "from_the_nearest_atom_with_the_most_spin_Å": 3.61, "neighbours": "3 C at 1.78 to 1.82 Å", "spin_on_each_atom": {"HSE06": -0.024, "DD-PBE0": -0.015, "r²SCAN": -0.016, "PBEsol": 0.002, "PBEsol on the mesh": 0.001}, "spin_in_its_sphere_in_HSE06": {"p": -0.012}, "isotropic_a_MHz": {"HSE06": -0.6, "DD-PBE0": 0.0, "r²SCAN": 0.03, "PBEsol": 0.19, "PBEsol on the mesh": 0.23}, "axial_b_MHz": {"HSE06": 0.87, "DD-PBE0": 0.52, "r²SCAN": 0.55, "PBEsol": 0.11, "PBEsol on the mesh": 0.09}, "principal_values_in_HSE06_MHz": [-2.07, 1.13, -0.88], "axis_of_b_in_HSE06": "0.72 0.57 0.39", "quadrupole_coupling_eQVzz/h_MHz": {"HSE06": 1.42, "DD-PBE0": 1.38, "r²SCAN": 1.35, "PBEsol": 1.31, "PBEsol on the mesh": 1.3}, "η_in_HSE06": 0.11}, {"nucleus": "¹³C", "count": 1, "role": "the one with the most spin in HSE06", "place_Å": "2.47 0.37 -0.79", "neighbours": "3 Si at 1.85 to 1.87 Å and 1 Mg at 2.17 Å", "spin_on_each_atom": {"HSE06": 0.516, "DD-PBE0": 0.475, "r²SCAN": 0.478, "PBEsol": 0.368, "PBEsol on the mesh": 0.374}, "spin_in_its_sphere_in_HSE06": {"s": 0.016, "p": 0.278}, "isotropic_a_MHz": {"HSE06": 46.2, "DD-PBE0": 37.5, "r²SCAN": 75.0, "PBEsol": 26.1, "PBEsol on the mesh": 27.0}, "core's_part_of_a_in_HSE06_MHz": -57.1, "axial_b_MHz": {"HSE06": 49.2, "DD-PBE0": 45.6, "r²SCAN": 47.3, "PBEsol": 34.8, "PBEsol on the mesh": 35.2}, "principal_values_in_HSE06_MHz": [145, -3.44, -2.7], "axis_of_b_in_HSE06": "0.78 -0.56 -0.29"}, {"nucleus": "¹³C", "count": 1, "place_Å": "-2.43 -2.13 -0.75", "from_the_nearest_atom_with_the_most_spin_Å": 5.5, "neighbours": "3 Si at 1.86 to 1.91 Å", "spin_on_each_atom": {"HSE06": -0.252, "DD-PBE0": -0.154, "r²SCAN": -0.163, "PBEsol": -0.008, "PBEsol on the mesh": -0.009}, "spin_in_its_sphere_in_HSE06": {"s": -0.01, "p": -0.134}, "isotropic_a_MHz": {"HSE06": -41.1, "DD-PBE0": -23.5, "r²SCAN": -36.1, "PBEsol": -1.48, "PBEsol on the mesh": -1.34}, "core's_part_of_a_in_HSE06_MHz": 26.7, "axial_b_MHz": {"HSE06": -23.3, "DD-PBE0": -14.4, "r²SCAN": -15.7, "PBEsol": -0.86, "PBEsol on the mesh": -0.84}, "principal_values_in_HSE06_MHz": [-87.8, -18.0, -17.5], "axis_of_b_in_HSE06": "0.78 0.57 0.28"}, {"nucleus": "¹³C", "count": 1, "place_Å": "-1.13 0.22 -0.80", "from_the_nearest_atom_with_the_most_spin_Å": 3.6, "neighbours": "1 Be at 1.78 Å, 2 Si at 1.86 Å and 1 Mg at 2.19 Å", "spin_on_each_atom": {"HSE06": 0.271, "DD-PBE0": 0.173, "r²SCAN": 0.201, "PBEsol": 0.021, "PBEsol on the mesh": 0.027}, "spin_in_its_sphere_in_HSE06": {"s": 0.006, "p": 0.141}, "isotropic_a_MHz": {"HSE06": 9.16, "DD-PBE0": 4.47, "r²SCAN": 27.8, "PBEsol": -0.51, "PBEsol on the mesh": 1.19}, "core's_part_of_a_in_HSE06_MHz": -28.8, "axial_b_MHz": {"HSE06": 26.0, "DD-PBE0": 16.4, "r²SCAN": 19.5, "PBEsol": -0.41, "PBEsol on the mesh": 1.7}, "principal_values_in_HSE06_MHz": [61.1, -19.1, -14.5], "axis_of_b_in_HSE06": "0.79 0.54 0.28"}, {"nucleus": "¹³C", "count": 1, "place_Å": "0.71 3.26 -0.76", "from_the_nearest_atom_with_the_most_spin_Å": 3.38, "neighbours": "3 Si at 1.83 to 1.85 Å and 1 Mg at 2.12 Å", "spin_on_each_atom": {"HSE06": 0.142, "DD-PBE0": 0.139, "r²SCAN": 0.132, "PBEsol": 0.124, "PBEsol on the mesh": 0.09}, "spin_in_its_sphere_in_HSE06": {"s": 0.006, "p": 0.081}, "isotropic_a_MHz": {"HSE06": 22.1, "DD-PBE0": 17.6, "r²SCAN": 25.0, "PBEsol": 12.2, "PBEsol on the mesh": 10.6}, "core's_part_of_a_in_HSE06_MHz": -16.4, "axial_b_MHz": {"HSE06": 14.0, "PBEsol": 12.1, "PBEsol on the mesh": 8.61}, "principal_values_in_HSE06_MHz": [50.0, 8.67, 7.49], "axis_of_b_in_HSE06": "-0.20 0.97 -0.14"}, {"nucleus": "²⁹Si", "count": 1, "place_Å": "2.25 -1.34 -0.05", "from_the_nearest_atom_with_the_most_spin_Å": 1.87, "neighbours": "4 C at 1.84 to 1.91 Å", "spin_on_each_atom": {"HSE06": 0.004, "DD-PBE0": 0.007, "r²SCAN": 0.002, "PBEsol": 0.012, "PBEsol on the mesh": 0.01}, "spin_in_its_sphere_in_HSE06": {"s": -0.004, "p": -0.004, "d": 0.01}, "isotropic_a_MHz": {"HSE06": 32.1, "DD-PBE0": 26.7, "r²SCAN": 28.2, "PBEsol": 16.4, "PBEsol on the mesh": 14.1}, "axial_b_MHz": {"HSE06": -2.18, "DD-PBE0": -2.1, "r²SCAN": -2.1, "PBEsol": -1.66, "PBEsol on the mesh": -1.11}, "principal_values_in_HSE06_MHz": [35.4, 33.3, 27.8], "axis_of_b_in_HSE06": "-0.36 0.90 -0.25"}, {"nucleus": "¹³C", "count": 1, "place_Å": "3.83 -2.18 -0.70", "from_the_nearest_atom_with_the_most_spin_Å": 2.89, "neighbours": "4 Si at 1.88 to 1.91 Å", "spin_on_each_atom": {"HSE06": 0.082, "DD-PBE0": 0.084, "r²SCAN": 0.085, "PBEsol": 0.088, "PBEsol on the mesh": 0.073}, "spin_in_its_sphere_in_HSE06": {"s": 0.004, "p": 0.05}, "isotropic_a_MHz": {"HSE06": 14.0, "DD-PBE0": 12.6, "r²SCAN": 20.0, "PBEsol": 11.0, "PBEsol on the mesh": 14.0}, "core's_part_of_a_in_HSE06_MHz": -10.4, "axial_b_MHz": {"HSE06": 9.62, "DD-PBE0": 9.81, "r²SCAN": 10.1, "PBEsol": 9.62, "PBEsol on the mesh": 7.73}, "principal_values_in_HSE06_MHz": [33.2, 4.72, 4.05], "axis_of_b_in_HSE06": "-0.63 0.77 0.13"}], "agreement_between_methods": {"about": "Each is against HSE06. The overlap is 1 − Σ|s − s′|/Σ(|s| + |s′|) over all atoms, and is 1 where their spins are the same. The counts and the mean are over the shells above that have a principal value of 5 MHz or more in HSE06, and the mean is of the changes' sizes, in the principal value whose axis lies nearest to that of HSE06's largest.", "DD-PBE0": {"overlap_of_the_atoms'_spins": 0.89, "shells_with_the_same_sign_of_a": "7 of 7", "same_strongest_shell": true, "mean_change_in_the_largest_principal_value_percent": 19}, "r²SCAN": {"overlap_of_the_atoms'_spins": 0.91, "shells_with_the_same_sign_of_a": "7 of 7", "same_strongest_shell": true, "mean_change_in_the_largest_principal_value_percent": 16}, "PBEsol": {"overlap_of_the_atoms'_spins": 0.63, "shells_with_the_same_sign_of_a": "6 of 7", "same_strongest_shell": true, "mean_change_in_the_largest_principal_value_percent": 53}}, "host_crystal": {"space_group": "P6_3mc", "primitive_cell_Å": ["3.0779 0.0000 0.0000", "-1.5390 2.6655 0.0000", "0.0000 0.0000 10.0772"], "supercell_matrix": [[0, 4, 0], [2, -1, -1], [-5, -2, 0]], "nearest_image_Å": 12.3}, "run_times": ["a rough start in PBEsol or PBEsol+U, an HSE06 relaxation, and the couplings in HSE06 and then in the three other methods, and in PBEsol on a mesh, in VASP (160 atoms): 12,349 s on 16 vCPUs (AMD EPYC).", "a rough start in PBEsol or PBEsol+U and an HSE06 relaxation of the other state, in VASP (160 atoms): 3,408 s on 16 vCPUs (AMD EPYC)."]}